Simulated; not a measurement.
{"material": "amorphous SiO₂/largely crystalline HfO₂ with an oxide layer of Ge", "family": "dipole layers between amorphous silica and largely crystalline hafnia", "design": {"dopant": "Ge", "codopant": null, "share": 50}, "added_cations_1e14_per_cm2": {"Ge": 7.26}, "method": "Learned potentials made this structure. NEP89 quenched the two films, and PET-MAD relaxed them, and then, with every mass set to 25 u, melted the middle of the stack at 5000 K, held it at 3200 K for 4.5 ps, cooled it to 1400 K in 9 ps and then to 100 K, and relaxed it. r²SCAN at 500 eV (PAW, Γ point, dipole correction) then relaxed it for up to 12 steps, towards 0.12 eV/Å. Atoms tagged 0 stayed where the potentials put them, and those tagged 2 moved as one body. The undoped stacks' and crystalline oxides' values were calculated beforehand in the DFT code, with the same PAW files. A threshold shift is the vacuum step of a blank, which is the same stack with a layer of HfO₂, less this stack's.", "check_against_measurements": "This method missed its check: for six elements, differences between mean shifts were 0.32 V off, where 0.25 was allowed and predicting no change gives 0.44. That supports a large change's direction, and not its size. The other quantities are unchecked. No measured shift was compared for Ge.", "limits": "There is no silicon channel, gate metal or fixed charge, and the layer was put at the interface by hand. The potentials have no explicit long-range electrostatics. PET-MAD's energies favour large dipoles more than r²SCAN's do, so it probably exaggerates differences between layers. The slab's free faces can set its gap. The melt's height is fixed by an assumed volume for each oxide, which the added thickness mostly repeats.", "note": "This is one small glass. Its step scatters from glass to glass by 0.6 to 1.2 V, depending on the layer, so only the mean of many is a prediction. A state's shares are as the DFT code divides it among the atoms, and another division would give other shares.", "zero_of_the_shifts": "The blank only adds HfO₂ to HfO₂, which should shift nothing, yet its vacuum step lies 0.26 ± 0.05 V from that of the stack with no layer, for an unknown cause. So the zero of these shifts is unsure by about that much, and those from the blank were mostly more negative than the measured ones.", "threshold_shift_of_all_cells_V": {"mean": 0.011, "standard_error": 0.078, "cells": 122, "mean_from_the_stack_with_no_layer": 0.277}, "r2SCAN": {"vacuum_step_hafnia_less_silica_eV": -1.467, "slab_gap_eV": 3.959, "highest_filled_state_shares": {"O": 0.96, "Si": 0.0, "Hf": 0.04, "Ge": 0.0}, "lowest_empty_state_shares": {"O": 0.58, "Si": 0.02, "Hf": 0.08, "Ge": 0.31}, "threshold_shift_V": -0.362, "largest_force_left_eV_per_angstrom": 0.07, "dopants": {"Ge": {"effective_coordination_number": 4.19, "oxygen_bond_angstrom": 1.773, "share_of_its_oxygens_on_Si": 0.36, "share_of_its_oxygens_on_Hf": 0.36}}, "Si_O_Si_bridges": 41, "oxygens_on_one_Si": 14, "O_O_bonds": 0}, "structure_from_the_learned_potentials": {"cell_angstrom": [10.5, 10.5, 29.0], "elements": "O O Si O O Si O O O O Si Si O Si O O Si Si Si O Si O O O Si Si O O O O Si Si O O O O Si O O O O O Si O Si Si O Si O O O O Si O O O O O O O O Si O Si Si Si O O Si O O O O O Hf O O O O O O Hf Hf Hf Hf O Hf Hf O O O O O O O Hf O Hf O O O O O O Hf O Hf Hf O O Hf O Hf O O O O O Hf Hf Hf O O Hf O O O Hf O O O Hf Hf O O Hf O O O O Hf Hf O O O O O Ge O Ge O Ge O O Ge Ge O Ge Ge O O O O O O O Ge O", "tags": "100111001101111001110010100101000110100000010100001100010110011111110101211221212111122111112222212112211222112221221111111122221112212212112222111111111111111111111111", "positions_angstrom": [[0.677, 2.707, 11.23], [4.109, 6.675, 7.4], [1.584, 4.051, 7.923], [8.745, 8.821, 11.87], [7.517, 6.78, 10.458], [2.079, 3.38, 10.758], [2.352, 7.379, 5.646], [8.678, 5.124, 7.54], [4.742, 0.517, 10.62], [8.829, 3.345, 9.633], [1.629, 8.667, 6.367], [8.46, 7.233, 11.705], [2.222, 6.924, 11.949], [1.992, 8.924, 9.519], [0.661, 2.274, 16.281], [1.655, 8.47, 7.993], [7.398, 9.168, 8.456], [3.708, 7.37, 11.383], [8.167, 10.191, 11.284], [6.635, 4.478, 11.165], [3.836, 0.393, 6.225], [2.869, 3.189, 7.455], [3.09, 7.87, 14.892], [0.127, 3.354, 7.759], [2.679, 4.593, 13.664], [7.943, 5.652, 6.176], [7.91, 9.407, 5.356], [0.809, 8.562, 10.564], [6.96, 10.434, 7.536], [3.383, 8.269, 10.078], [5.672, 6.67, 7.82], [6.789, 10.482, 5.915], [5.194, 10.15, 5.675], [2.25, 0.012, 9.59], [4.512, 8.037, 12.64], [5.534, 3.272, 6.581], [0.763, 7.688, 11.953], [0.074, 8.82, 5.879], [6.182, 8.06, 8.515], [6.534, 6.389, 6.488], [7.602, 4.289, 5.304], [2.514, 9.981, 5.973], [3.943, 3.288, 6.225], [4.696, 0.421, 13.441], [9.007, 8.393, 6.082], [4.454, 0.532, 15.039], [3.984, 0.674, 7.83], [2.973, 6.073, 6.394], [8.116, 2.613, 7.206], [3.692, 1.853, 5.471], [3.128, 2.351, 10.055], [1.756, 4.402, 9.529], [9.042, 3.619, 8.054], [3.614, 4.779, 5.571], [7.008, 1.477, 5.271], [4.752, 6.243, 10.887], [8.846, 6.849, 5.529], [2.693, 3.997, 12.137], [6.258, 2.364, 20.545], [8.65, 8.45, 7.68], [5.913, 5.393, 8.788], [3.594, 0.906, 9.467], [8.469, 3.026, 12.343], [6.921, 3.538, 12.416], [5.457, 0.854, 12.075], [6.207, 5.766, 10.355], [9.99, 6.656, 11.766], [5.768, 2.426, 12.282], [7.038, 2.917, 6.04], [7.623, 9.799, 9.851], [1.665, 5.462, 7.145], [2.555, 3.481, 14.909], [0.394, 5.933, 23.723], [7.226, 4.732, 16.634], [7.518, 8.011, 19.604], [8.034, 7.674, 21.714], [5.314, 0.679, 21.909], [5.976, 7.278, 15.098], [8.078, 2.422, 23.669], [1.625, 9.087, 19.561], [0.389, 2.433, 23.728], [2.627, 1.978, 16.572], [0.164, 7.606, 19.434], [6.106, 4.246, 19.912], [5.236, 9.902, 17.991], [0.387, 9.436, 23.729], [6.786, 4.173, 23.296], [6.164, 2.918, 16.951], [6.945, 9.914, 19.333], [7.551, 3.452, 18.683], [3.453, 2.484, 20.089], [5.553, 7.977, 18.704], [8.034, 4.171, 21.711], [8.078, 9.419, 23.675], [5.313, 4.178, 21.906], [1.536, 7.684, 23.3], [0.064, 0.681, 21.912], [2.53, 0.489, 19.678], [2.784, 7.69, 21.713], [6.277, 1.236, 17.942], [9.708, 3.648, 15.044], [8.034, 0.67, 21.716], [5.313, 7.682, 21.908], [4.906, 3.92, 18.319], [0.984, 4.544, 15.913], [0.062, 7.683, 21.913], [4.198, 2.429, 22.195], [6.785, 7.674, 23.299], [7.694, 2.423, 15.568], [3.198, 8.235, 17.55], [1.534, 0.683, 23.303], [8.083, 5.918, 23.669], [9.449, 2.428, 22.198], [4.067, 5.453, 13.844], [5.637, 2.427, 23.723], [2.83, 9.435, 23.674], [0.742, 9.057, 16.07], [10.152, 4.121, 17.873], [2.993, 4.303, 19.325], [3.459, 7.679, 19.445], [8.555, 5.339, 18.251], [9.448, 2.197, 20.002], [9.128, 1.386, 17.504], [7.571, 1.351, 19.578], [2.785, 4.182, 21.71], [2.835, 5.934, 23.664], [2.832, 2.437, 23.672], [9.451, 5.928, 22.197], [1.135, 6.423, 16.713], [3.562, 0.658, 17.954], [9.66, 5.969, 20.07], [9.447, 9.43, 22.201], [6.783, 0.674, 23.3], [4.735, 2.065, 15.76], [5.641, 5.927, 23.72], [4.202, 5.93, 22.192], [1.913, 6.302, 19.394], [0.063, 4.178, 21.912], [7.101, 5.945, 19.517], [9.357, 9.03, 20.099], [1.539, 4.181, 23.298], [4.197, 9.431, 22.199], [5.636, 9.427, 23.727], [2.784, 0.688, 21.717], [0.561, 8.615, 13.294], [6.905, 0.14, 12.155], [5.27, 9.99, 15.983], [2.039, 7.861, 16.266], [1.317, 1.742, 18.658], [10.209, 9.334, 14.667], [2.379, 3.953, 17.464], [7.676, 7.294, 14.617], [4.34, 5.741, 20.071], [2.85, 0.498, 15.287], [10.242, 2.414, 18.418], [4.484, 7.137, 14.162], [9.835, 0.566, 14.579], [8.072, 4.362, 15.085], [9.482, 2.505, 11.023], [8.876, 7.388, 18.15], [8.547, 8.772, 14.9], [8.756, 6.045, 15.229], [7.537, 6.816, 12.949], [6.845, 4.31, 13.842], [9.327, 0.776, 11.072], [4.106, 9.614, 20.022], [9.447, 1.854, 15.714], [1.359, 5.415, 14.132]]}, "structure_after_r2SCAN": {"cell_angstrom": [10.5, 10.5, 29.0], "elements": "O O Si O O Si O O O O Si Si O Si O O Si Si Si O Si O O O Si Si O O O O Si Si O O O O Si O O O O O Si O Si Si O Si O O O O Si O O O O O O O O Si O Si Si Si O O Si O O O O O Hf O O O O O O Hf Hf Hf Hf O Hf Hf O O O O O O O Hf O Hf O O O O O O Hf O Hf Hf O O Hf O Hf O O O O O Hf Hf Hf O O Hf O O O Hf O O O Hf Hf O O Hf O O O O Hf Hf O O O O O Ge O Ge O Ge O O Ge Ge O Ge Ge O O O O O O O Ge O", "tags": "100111001101111001110010100101000110100000010100001100010110011111110101211221212111122111112222212112211222112221221111111122221112212212112222111111111111111111111111", "positions_angstrom": [[0.642, 2.596, 11.181], [4.109, 6.675, 7.4], [1.584, 4.051, 7.923], [8.667, 8.655, 11.948], [7.375, 6.71, 10.519], [2.054, 3.256, 10.724], [2.352, 7.379, 5.646], [8.678, 5.124, 7.54], [4.791, 0.349, 10.469], [8.835, 3.254, 9.617], [1.629, 8.667, 6.367], [8.395, 7.07, 11.722], [2.138, 6.652, 11.889], [1.998, 8.808, 9.544], [0.47, 1.761, 16.068], [1.655, 8.47, 7.993], [7.398, 9.168, 8.456], [3.632, 7.124, 11.398], [8.195, 10.054, 11.324], [6.612, 4.288, 11.032], [3.836, 0.393, 6.225], [2.869, 3.189, 7.455], [2.88, 7.416, 14.767], [0.127, 3.354, 7.759], [2.587, 4.264, 13.675], [7.943, 5.652, 6.176], [7.91, 9.407, 5.356], [0.794, 8.413, 10.555], [6.96, 10.434, 7.536], [3.355, 8.097, 10.128], [5.672, 6.67, 7.82], [6.789, 10.482, 5.915], [5.194, 10.15, 5.675], [2.273, -0.112, 9.631], [4.445, 7.695, 12.7], [5.534, 3.272, 6.581], [0.702, 7.442, 11.87], [0.074, 8.82, 5.879], [6.182, 8.06, 8.515], [6.534, 6.389, 6.488], [7.602, 4.289, 5.304], [2.514, 9.981, 5.973], [3.943, 3.288, 6.225], [4.56, 0.097, 13.19], [9.007, 8.393, 6.082], [4.233, 0.045, 14.768], [3.984, 0.674, 7.83], [2.973, 6.073, 6.394], [8.116, 2.613, 7.206], [3.692, 1.853, 5.471], [3.113, 2.233, 10.04], [1.768, 4.335, 9.536], [9.042, 3.619, 8.054], [3.614, 4.779, 5.571], [7.008, 1.477, 5.271], [4.651, 5.98, 10.898], [8.846, 6.849, 5.529], [2.659, 3.814, 12.116], [6.1, 1.697, 20.26], [8.65, 8.45, 7.68], [5.913, 5.393, 8.788], [3.587, 0.806, 9.439], [8.354, 2.787, 12.247], [6.813, 3.316, 12.269], [5.424, 0.653, 11.948], [6.137, 5.638, 10.363], [9.907, 6.466, 11.612], [5.63, 2.238, 12.148], [7.038, 2.917, 6.04], [7.692, 9.728, 9.862], [1.665, 5.462, 7.145], [2.358, 3.046, 14.778], [0.221, 5.275, 23.437], [6.951, 4.187, 16.438], [7.344, 7.381, 19.342], [7.862, 7.016, 21.428], [5.141, 0.021, 21.623], [5.902, 6.837, 15.124], [7.906, 1.764, 23.383], [1.438, 8.439, 19.253], [0.216, 1.775, 23.442], [2.43, 1.441, 16.347], [0.017, 6.941, 18.987], [5.944, 3.587, 19.655], [5.016, 9.259, 17.696], [0.214, 8.778, 23.443], [6.614, 3.516, 23.01], [5.967, 2.326, 16.711], [6.748, 9.275, 19.04], [7.364, 2.815, 18.404], [3.304, 1.826, 19.827], [5.37, 7.329, 18.454], [7.862, 3.514, 21.425], [7.906, 8.761, 23.388], [5.141, 3.521, 21.62], [1.364, 7.026, 23.014], [-0.109, 0.023, 21.626], [2.332, -0.172, 19.392], [2.612, 7.032, 21.427], [6.089, 0.601, 17.636], [9.547, 3.19, 14.863], [7.862, 0.013, 21.43], [5.141, 7.024, 21.622], [4.709, 3.267, 18.069], [0.779, 4.086, 15.826], [-0.111, 7.026, 21.627], [4.026, 1.772, 21.909], [6.612, 7.016, 23.013], [7.51, 1.955, 15.275], [3.115, 7.697, 17.344], [1.362, 0.026, 23.017], [7.911, 5.26, 23.383], [9.277, 1.77, 21.912], [3.991, 5.062, 13.963], [5.465, 1.769, 23.437], [2.657, 8.777, 23.388], [0.617, 8.692, 16.013], [9.946, 3.542, 17.645], [2.828, 3.665, 19.12], [3.33, 7.027, 19.22], [8.326, 4.742, 17.99], [9.269, 1.555, 19.721], [8.935, 0.83, 17.209], [7.393, 0.692, 19.27], [2.612, 3.524, 21.424], [2.662, 5.276, 23.378], [2.659, 1.779, 23.386], [9.279, 5.27, 21.911], [0.833, 6.066, 16.739], [3.352, 0.037, 17.672], [9.513, 5.365, 19.752], [9.275, 8.773, 21.914], [6.61, 0.016, 23.014], [4.52, 1.539, 15.532], [5.468, 5.27, 23.434], [4.029, 5.273, 21.906], [1.793, 5.653, 19.174], [-0.109, 3.521, 21.626], [6.93, 5.302, 19.312], [9.201, 8.349, 19.788], [1.366, 3.523, 23.012], [4.024, 8.773, 21.913], [5.464, 8.769, 23.441], [2.612, 0.03, 21.431], [0.479, 8.239, 13.275], [6.905, 0.038, 12.134], [4.996, 9.436, 15.668], [1.844, 7.418, 16.148], [1.145, 1.158, 18.414], [10.076, 8.93, 14.604], [2.149, 3.423, 17.276], [7.612, 6.851, 14.683], [4.201, 5.084, 19.809], [2.624, 0.044, 14.972], [10.064, 1.821, 18.151], [4.394, 6.759, 14.2], [9.642, 0.111, 14.324], [7.893, 3.882, 14.94], [9.46, 2.341, 10.974], [8.606, 6.763, 17.842], [8.471, 8.319, 15.027], [8.634, 5.532, 15.266], [7.578, 6.523, 12.984], [6.7, 4.063, 13.696], [9.39, 0.608, 11.114], [3.926, 8.989, 19.744], [9.257, 1.39, 15.46], [1.274, 5.1, 14.168]]}, "run_times": ["melt and quench of 2 cells with the learned potential PET-MAD, 64 runs (168 atoms): 2,081 to 5,471 s each on 4 vCPUs (AMD EPYC, Intel Xeon).", "r²SCAN relaxation, 127 runs (168 atoms): 105 to 749 s each on 16 vCPUs (AMD EPYC, Intel Xeon).", "HSE06 single point, 4 runs (168 atoms): 431 to 1,491 s each on 16 vCPUs (AMD EPYC, Intel Xeon)."]}